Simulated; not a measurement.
{"formula": "LiMnF5", "space_group": "Pmmn", "property": "relaxed structure and formation energy", "method": {"name": "r²SCAN+U (U = 1.7 eV on Mn)", "program": "dft", "known_error": "On oxides and halides with a U in our tests, it missed measured formation enthalpies by 0.03 eV per atom and volumes by 1% on average. Its competing phases and elements may have used any of our builds. Put on one zero, their energies agreed within 0.13 meV per atom in nine of ten, but about one magnetic run in fifty ended in another state."}, "notes": ["A learned potential took the relaxation's first steps, and DFT finished it. No distortion of lower symmetry was looked for, except any that an order of spins or orbitals brings, so the crystal may be unstable against one.", "The hull is built from a list of measured and predicted phases of these elements, in the same method. Most of those were relaxed by a learned potential and then loosely by DFT, which in a few left the potential's cell as it was.", "The energies of the metals with a U, and of O₂, F₂ and Cl₂, each have a shift that is fitted to measured formation enthalpies.", "In our tests on fluorides of Cr and Co, the method favoured the metal's higher valence by about 0.2 eV per metal atom, which bears on the energy above the hull.", "A label such as F1 counts that element's sites, in the structure's order.", "The formation energy is relative to bcc Li, Mn's fitted energy and F₂'s fitted energy.", "The relaxed crystal is itself among the listed phases, one from the Materials Project.", "Its gap is called direct or indirect in the zone of the magnetic cell, which is twice as large as the crystal's primitive cell and folds its bands.", "In our tests on five chlorides and bromides, the gap in r²SCAN with a U was up to 1.5 eV too narrow. We have tested no fluoride, whose gap may be several eV too narrow.", "r²SCAN+U can choose the wrong magnetic order, or give one to a crystal that really has none."], "structure": {"origin_choice": 2, "cell": {"a": 6.554, "b": 7.02, "c": 3.719}, "sites": [["Li", "2a", 0.25, 0.25, 0.0596], ["Mn", "2b", 0.25, 0.75, 0.2494], ["F", "2b", 0.25, 0.75, 0.7513], ["F", "4e", 0.25, 0.0037, 0.2523], ["F", "4f", 0.0225, 0.25, 0.7482]], "relaxed_in": "r²SCAN+U (U = 1.7 eV on Mn)", "before_relaxation": {"source": "a calculated one from the Materials Project", "space_group": "Pmmn", "origin_choice": 2, "cell": {"a": 6.833, "b": 7.09, "c": 3.79}, "sites": [["Li", "2a", 0.25, 0.25, 0.0369], ["Mn", "2b", 0.25, 0.75, 0.2414], ["F", "2b", 0.25, 0.75, 0.7435], ["F", "4e", 0.25, 0.0053, 0.248], ["F", "4f", 0.0133, 0.25, 0.7607]]}}, "values": {"formation_energy_eV_per_atom": -2.695, "energy_above_hull_meV_per_atom": 36, "band_gap_eV": 2.21, "gap_is_direct": true, "least_direct_gap_eV": 2.21, "density_g_per_cm3": 3.04, "volume_Å3_per_atom": 12.22, "magnetic_order": "antiferromagnetic", "kind_of_order_is_decided_in_this_method": true, "net_moment_μB_per_formula_unit": 0.0, "dimensions_of_bonding": 3, "is_polar": false, "nearest_neighbours_Å": {"Mn–F": 1.78, "Li–F": 1.87}, "neighbours": {"Li": "4 F (2 at 1.87 and 2 at 1.89 Å) [LiF₄, with angles of 104 and 135°]", "Mn": "6 F at 1.78 to 1.87 Å [MnF₆ octahedron]", "F1": "2 Mn at 1.85 and 1.87 Å (180° apart)", "F2": "1 Mn at 1.78 Å and 1 Li at 1.87 Å", "F3": "1 Mn at 1.79 Å and 1 Li at 1.89 Å"}, "shortest_distances_of_other_pairs_Å": {"Li–Mn": 3.47, "Li–Li": 3.72, "Mn–Mn": 3.72}, "lowest_mixture_of_other_formulas": [{"formula": "Li2MnF6", "space_group": "P4_2/mnm", "share_of_atoms": 0.643, "formation_energy_eV_per_atom": -2.896, "structure_is_from": "the Materials Project"}, {"formula": "MnF4", "space_group": "I4_1/a", "share_of_atoms": 0.357, "formation_energy_eV_per_atom": -2.434, "structure_is_from": "the Materials Project"}], "energy_above_that_mixture_meV_per_atom": 36}, "notes_on_the_results": {"notes": ["Through its 4 F, Li shares corners with 4 Mn. Through its 6 F, Mn shares corners with 4 Li and 2 Mn (Mn–F–Mn 180°).", "Another structure of this formula, one from the Materials Project in space group P-1, lies 14 meV per atom below the crystal. That structure has a formation energy of −2.708 eV per atom and 13.4 Å³ per atom, and is listed with 14 atoms in its primitive cell. On its own mesh of k-points, that structure's gap is 2.2 eV in r²SCAN+U (a full calculation may find another magnetic order, and a gap that differs by about 1 eV).", "Occupations of the d shells' natural orbitals, out of 1 for each spin, with U = 1.7 eV on Mn: Mn, majority 0.99 × 3, 0.42, 0.34 and minority 0.31, 0.25, 0.16, 0.14 × 2."]}, "run_times": {"relaxation_and_ground_state": ["r²SCAN+U single point, 12 runs (spin-polarised): from 7 s (14 atoms, 54 k-points, light settings) to 23 s (28 atoms, 36 k-points, light settings) on 4 vCPUs, summing to 2.5 min.", "r²SCAN+U single point, 8 runs (spin-polarised): from 7 s (28 atoms, 36 k-points, light settings) to 21 s (28 atoms, 120 k-points) on 16 vCPUs, summing to 1.7 min.", "r²SCAN+U relaxation, 3 runs (spin-polarised): from 11 s (14 atoms, 54 k-points, 11 steps) to 39 s (28 atoms, 120 k-points, 4 steps) on 16 vCPUs (Intel Xeon), summing to 80 s.", "r²SCAN+U single point (14 atoms, 54 k-points, light settings): 8 s on 4 vCPUs (AMD EPYC).", "r²SCAN+U single point with band energies, 2 runs (28 atoms, 120 k-points, spin-polarised): 18 s (bands at 5 k-points) and 34 s (bands at 74 k-points) on 16 vCPUs (Intel Xeon).", "Together these used 73 vCPU-minutes."]}}